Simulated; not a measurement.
{"formula": "MgSe", "space_group": "F-43m", "property": "self-trapping of a carrier as a small polaron", "of": {"carrier": "electron"}, "method": {"name": "r²SCAN+rVV10 supercell at one k-point, searched from several distortions in PBEsol, with the carrier's self-interaction avoided by taking its energy from an orbital of the distorted, neutral cell and its forces from a run with a twentieth of it", "program": "VASP 6.6.1, with our DFT code for the permittivities", "known_error": "In 34 cases in oxides and halides, of which only three were free holes, it agreed with measurement on whether a carrier traps itself."}, "notes": ["A starting distortion around a single atom was calculated for Mg, and for no other element.", "The remaining notes are on the crystal's structure and ground state.", "The gap in r²SCAN+rVV10 is typically 20 to 30% too narrow, by our tests."], "values": {"trapping_energy_eV": 0.0}, "structure": {"cell": {"a": 5.928}, "sites": [["Mg", "4a", 0, 0, 0], ["Se", "4c", 0.25, 0.25, 0.25]], "relaxed_in": "r²SCAN+rVV10", "starting_structure": "a calculated one from the Open Quantum Materials Database"}, "ground_state": {"method": "r²SCAN+rVV10", "program": "our DFT code", "energy_above_hull_meV_per_atom": 24, "magnetic_order": "none"}, "notes_on_the_results": {"notes": ["The supercell has 54 atoms, and its images lie 12.6 Å apart. In that cell, at one mean-value k-point, away from Γ, VASP relaxed two starting distortions with PBEsol, in which none bound the electron, and then the likeliest of them with r²SCAN+rVV10. In r²SCAN+rVV10, at that k-point, the undistorted cell's lowest empty orbital is 70% on Se and 30% on Mg, counting only what lies within spheres about the atoms, which would miss much of it if it is s-like.", "No self-trapped electron was found. From the likeliest starting structure it spread too far to count as localised in both functionals, even when the forces that it exerts on the atoms were artificially increased. So the trapping energy is given as 0. A large polaron, wider than the cell, isn't ruled out.", "The remaining notes are on the crystal's structure and ground state.", "The crystal lies 24 meV per atom above another structure of this formula, a measured one (COD 9008673) in space group Fm-3m."]}, "run_times": {"this_property": ["Our DFT code, r²SCAN single point, 2 runs (2 atoms): 3 s (9×9×9 k-mesh) and 4 s (6×6×6 k-mesh) on 4 vCPUs (AMD EPYC).", "Our DFT code, r²SCAN single point with band energies, 2 runs (2 atoms, 6×6×6 k-mesh): 3 s (bands at 45 k-points) and 5 s (bands at 2 k-points) on 4 vCPUs (AMD EPYC).", "Our DFT code, r²SCAN DFPT Γ-point phonons, permittivity and Born charges with their ground state (2 atoms, 6×6×6 k-mesh, further k-points of its own for the field's response): 8 s on 4 vCPUs (Intel Xeon Platinum 8488C)."]}}